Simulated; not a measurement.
{"property": "capture of carriers at a defect's level", "host": "wurtzite ZnO", "formula": "ZnO", "space_group": "P6_3mc", "defect": "In on a site of Zn next to Sn on a site of Zn", "symbol": "In_Zn–Sn_Zn", "level": "(+3/+2)", "method": "Every value is calculated by DFT, and not measured, in our plane-wave PAW DFT code. Each is under its method's name: the screened hybrid HSE06; DD-r²SCAN, which is r²SCAN with a share of 1/ε∞ = 0.229 of unscreened exact exchange; the middle-range hybrid HISS; or plain r²SCAN, whose gap is too narrow. The cell has 140 sites, on r²SCAN's lattice, with one mean-value k-point and smooth cutoffs centred on 510 eV (HSE06 and HISS) and 540 eV (DD-r²SCAN and r²SCAN). Each charge's start came from a search of many sites, shapes and spins in r²SCAN and HSE06, on an earlier build. HSE06 relaxed those starts. To find two states that a downhill path joins, one charge's structure is then given the other charge and relaxed. Each method relaxed both states at those spins, and followed each along the line through the minima, with closed shells kept unpolarised. Lower electronic states were searched for at both minima's structures, and not at the other points. The points take a looser SCF tolerance than the default, which moved a test's energy by under 0.2 meV. Where the carrier leaves its orbital on the defect, the difference of the two curves is extended as a straight line. Levels have Kumagai and Oba's correction (Phys. Rev. B 89, 195205), and count from that method's own band edges. The ions beyond the cell are added, as a second vibration that a point charge displaces, to the relaxation energies, Huang–Rhys factors, light, barriers and cross-sections. Cross-sections follow Alkauskas, Yan and Van de Walle (Phys. Rev. B 90, 075202), on each method's anharmonic curves. All take HSE06's electron–phonon coupling with the bands within 26 meV of the edge, uncorrected for the cell's charge, and a point charge's Sommerfeld factor at HSE06's harmonic mean mass. That analysis is by our own code. There is no spin–orbit coupling, dispersion term, vibrational entropy or narrowing of the gap by vibrations.", "lab_check": {"result": "This kind missed most of the marks that were set before it was compared with measurements. Only its levels passed. The figures are HSE06's, mostly for Si, Ge and GaN, and no gate oxide or silicon nitride was checked.", "levels": "Passed in HSE06 and DD-r²SCAN, and missed in the other two. 55 of 57 were found, and missed by 0.13 eV on average (10% of the gap), and by up to 0.67. DD-r²SCAN's missed by 0.13, HISS's by 0.18 and r²SCAN's by 0.28. Differences within a host missed by 0.14 eV, which is 90% of their mean size, though those over 0.2 eV had the right sign in 93% of pairs. The only three in oxides (Ga₂O₃ and ZnO) were all about 0.4 eV too shallow (34 to 71% of their depth). HSE06's gaps of GaN and AlN are 8% too narrow, and the other hybrids' 5 to 16% too wide. Oxides' gaps may be further off.", "relaxation_energies": "Missed. 20 were too large by 0.17 eV on average (53% of the measured mean), as an offset and not a factor, and the other hybrids' were larger still. In GaN about 0.07 eV of that comes from how the measured ones are defined. Changes within a host were good to 28%, and those over 0.1 eV had the right sign in 96% of pairs. Ten phonon energies were 37% too low, largely as they leave out the ions beyond the cell.", "light": "Missed. All 16 energies were too low, by 0.45 eV on average (17%; DD-r²SCAN's missed by 12% and HISS's by 11%) and by up to 1.3 in ZnO, though changes over 0.2 eV within a host all had the right sign. Ten widths in GaN were within 11% on average, but their order was unreliable.", "cross_sections": "Missed badly. 30 of 44 got a value. The 16 that release under three times their relaxation energy were off by a median factor of 10, and by up to 10⁵. The other 14 were off by a median factor of about 6,000, and by up to 10¹⁰ or more, nearly all too low, as were all 7 at attractive centres.", "barriers": "Missed. The cross-sections' own had a value for only 11, which missed by 0.02 eV on average, or as much as their size. Of the 16 classical barriers on the curves, 8 were under 0.1 eV, and the rest were 0.12 to 2.3 eV. So a high barrier or a small cross-section here doesn't show that the real capture is slow."}, "known_error": "A random sample, of 69 levels of 25 defects, was repeated in HSE06 in a cell about twice as large, at one k-point. In gaps over 2 eV the levels moved by 0.3% of the gap on average, the relaxation energies by 1.5% of their mean and the barriers by 5% of theirs. In narrower gaps those were 1.3%, 7% and 27%, the last mostly in a few cases. Cross-sections typically moved under twofold, but at worst by over 10⁵ (in Ge). By the later, fuller set of those repeats, about one in nine distances between the minima, and one in seven Huang–Rhys factors, moved by 10% or more. Searching 26 crossings in all coordinates changed their barriers by about 20% of their mean, and lowered 5 by over 0.1 eV. In a small cell, VASP's HSE06 repeated 172 sums of the two relaxation energies to 0.3% of their mean in the wider gaps, and to 0.5% in the narrower. In one more it ended in another electronic state, and was 55% higher. A barrier that rests on an extended curve is rough. Searching 61 defects again, with three times the random moves, found a lower state at 7 of their 183 stable charges (4%).", "definitions": "Q is the mass-weighted distance along the straight line from the higher charge's minimum (x = 0) to the lower's (x = 1). A charge's relaxation energy is its energy at the other's structure above its own minimum. Its phonon energy is from the cell's curvature along Q about that minimum, and its Huang–Rhys factor counts the phonons in its relaxation. A barrier on the curves is the least classical energy at which the two states meet, with the carrier at its band's edge. Tunnelling or a crossing off the line can make a real activation energy far lower, and a repulsive centre's field adds to it. Marcus's is (released − λ)²/4λ, for the mean relaxation energy λ, where the two are within twofold. A capture is inverted if it releases more than the final charge's relaxation energy. Light's energies are vertical ones, between the level and that band's edge. They're given where they lie in the gap and both charges keep the carrier on the defect, and don't show that it glows. A width is at half height, for a Gaussian. It takes one vibration along the line for all those in the cell, and so is narrower than they would give wherever soft and stiff ones both take part. A cross-section is for direct capture by many phonons alone, into one final structure, and is the coefficient over √(3kT/m), with the density-of-states mass. It leaves out capture through excited or hydrogen-like states, other vibrations, Auger capture and light, so a real one can be far larger. The carrier is taken to be in its band, though many oxides trap holes by themselves. A host's atom between the sites, with an empty site beside it, has sometimes just swung aside by about 1 Å, with its bonds whole. A small v is a vacancy.", "notes_with_values_in_HSE06_unless_they_name_another_method": ["Some of these results are doubtful; see the notes after them."], "band_gap_eV": {"HSE06": 2.54, "DD-r²SCAN": 3.35, "HISS": 3.46, "r²SCAN": 1.26}, "level_above_valence_band_eV": {"HSE06": 1.86, "DD-r²SCAN": 2.38, "HISS": 2.61, "r²SCAN": 0.85}, "distance_between_the_minima_u½Å": {"HSE06": 1.21, "DD-r²SCAN": 1.29, "HISS": 1.34, "r²SCAN": 1.0}, "longest_move_of_an_atom_Å": {"HSE06": 0.08, "DD-r²SCAN": 0.1, "HISS": 0.12, "r²SCAN": 0.07}, "part_of_each_relaxation_energy_from_ions_beyond_the_cell_eV": 0.21, "states": [{"charge": 3, "net_spin_μB": 0, "structure_in_HSE06": "One In lies on a 4-fold site of Zn, with 4 O at 2.02 to 2.16 Å. One Sn lies on a 4-fold site of Zn, with 4 O at 1.95 to 1.98 Å. Those two atoms are 3.42 Å apart.", "relaxation_energy_eV": {"HSE06": 0.52, "DD-r²SCAN": 0.6, "HISS": 0.74, "r²SCAN": 0.36}, "phonon_energy_meV": {"HSE06": 43, "DD-r²SCAN": 46, "HISS": 51, "r²SCAN": 37}, "Huang_Rhys_factor": {"HSE06": 10.0, "DD-r²SCAN": 12.0, "HISS": 13.0, "r²SCAN": 7.2}}, {"charge": 2, "net_spin_μB": 1, "structure_in_HSE06": "One In lies on a 4-fold site of Zn, with 4 O at 2.03 to 2.12 Å. One Sn lies on a 4-fold site of Zn, with 4 O at 2.01 to 2.05 Å. Those two atoms are 3.39 Å apart.", "relaxation_is_a_rough_one_from_an_extended_curve_in": "HSE06, DD-r²SCAN, HISS and r²SCAN", "relaxation_energy_eV": {"HSE06": 0.39, "DD-r²SCAN": 0.44, "HISS": 0.51, "r²SCAN": 0.3}, "phonon_energy_meV": {"HSE06": 30, "DD-r²SCAN": 31, "HISS": 35, "r²SCAN": 26}, "Huang_Rhys_factor": {"HSE06": 9.2, "DD-r²SCAN": 10.0, "HISS": 11.0, "r²SCAN": 6.4}}], "electron_capture": {"reaction": "In_Zn–Sn_Zn(+3) + e⁻ → In_Zn–Sn_Zn(+2)", "centre": "attractive", "energy_released_eV": {"HSE06": 0.68, "DD-r²SCAN": 0.97, "HISS": 0.85, "r²SCAN": 0.41}, "barrier_rests_on_an_extended_curve_in": "HSE06, DD-r²SCAN, HISS and r²SCAN", "barrier_on_the_curves_eV": {"HSE06": 0.06, "HISS": 0.06, "r²SCAN": 0.01}, "Marcus's_barrier_eV": {"HSE06": 0.03, "DD-r²SCAN": 0.1, "HISS": 0.02, "r²SCAN": 0.0}, "absorbed_light_that_frees_the_carrier_eV": {"HSE06": 1.2, "DD-r²SCAN": 1.57, "HISS": 1.58, "r²SCAN": 0.77}, "no_cross_section": "No usable electron–phonon coupling was obtained."}, "hole_capture": {"reaction": "In_Zn–Sn_Zn(+2) + h⁺ → In_Zn–Sn_Zn(+3)", "centre": "repulsive", "energy_released_eV": {"HSE06": 1.86, "DD-r²SCAN": 2.38, "HISS": 2.61, "r²SCAN": 0.85}, "Marcus's_barrier_eV": {"HSE06": 1.08, "DD-r²SCAN": 1.68, "HISS": 1.59, "r²SCAN": 0.2}, "emitted_light_eV": {"HSE06": 1.34, "DD-r²SCAN": 1.78, "HISS": 1.88, "r²SCAN": 0.49}, "its_width_at_0_K_eV": {"HSE06": 0.42, "DD-r²SCAN": 0.46, "HISS": 0.52, "r²SCAN": 0.35}, "doubts_on_the_cross_section": "In HSE06 the capture releases over three times its relaxation energy, where one vibration gives far too little, and other routes usually take over. A point charge overstates the repulsion of so heavy or weakly screened a carrier.", "direct_multiphonon_cross_section_at_300_K_cm²": {"HSE06": "under 1e-24", "DD-r²SCAN": "under 1e-24", "HISS": "under 1e-24", "r²SCAN": 1.6e-23}, "in_HSE06": {"coupling_eV_per_u½Å": 0.0046, "coupling_taken_at": "In_Zn–Sn_Zn(+2)", "Sommerfeld_factor_at_300_K": 7.1e-06}}, "agreement_between_methods": {"the_level_lies": {"in the gap's upper half": "HSE06, DD-r²SCAN, HISS and r²SCAN"}, "the_lower_barrier_on_the_curves_is": {"the electron's": "HSE06, DD-r²SCAN, HISS and r²SCAN"}, "the_electron's_capture_is": {"inverted": "HSE06, DD-r²SCAN, HISS and r²SCAN"}, "the_hole's_capture_is": {"inverted": "HSE06, DD-r²SCAN, HISS and r²SCAN"}, "range_of_λ_among_the_hybrids_as_percent_of_its_mean": 31}, "atoms_in_HSE06": {"orbital_that_takes_the_carrier": "By Löwdin's projections at x = 0.5 and one k-point, which can make like atoms differ, it has 16% on Sn1 (mostly s) and 5% on In1 (mostly s), and 18% on the half of the atoms that is furthest from the defect.", "bonds_and_near_distances_that_change_most_Å_from_+3_to_+2": ["O4–Sn1 1.979 → 2.046", "O4–Zn2 2.139 → 2.079", "Zn1–O4 2.138 → 2.079", "O1–Sn1 1.953 → 2.010", "O2–Sn1 1.953 → 2.009", "O3–Sn1 1.956 → 2.009"], "columns": "atom | place at x = 0, in Å from the defect's middle | move to x = 1, in Å | moments at x = 0 and 1, in μB | Bader charges likewise", "nearest_atoms": ["In1 | 0.00 -0.98 -1.40 | 0.00 0.01 0.04 | 0.00 0.04 | 1.88 1.84", "Sn1 | 0.00 0.98 1.40 | 0.00 -0.02 0.03 | 0.00 0.19 | 2.42 2.15", "O1 | 1.61 1.88 0.77 | 0.03 0.03 -0.01 | 0.00 0.07 | -1.28 -1.30", "O2 | -1.61 1.88 0.77 | -0.03 0.03 -0.01 | 0.00 0.07 | -1.28 -1.30", "O3 | 0.00 0.94 3.36 | 0.00 0.01 0.08 | 0.00 0.07 | -1.28 -1.30", "O4 | 0.00 -0.89 0.76 | 0.00 -0.08 0.01 | 0.00 0.07 | -1.29 -1.31", "O5 | 1.72 -1.92 -1.85 | -0.01 0.00 -0.02 | 0.00 0.01 | -1.28 -1.29", "O6 | -1.72 -1.92 -1.86 | 0.01 0.00 -0.02 | 0.00 0.01 | -1.28 -1.29", "O7 | 0.00 1.03 -1.77 | 0.00 0.00 -0.06 | 0.00 0.02 | -1.30 -1.30", "Zn1 | 1.73 -1.95 1.44 | -0.02 0.01 0.00 | 0.00 0.02 | 1.31 1.30", "Zn2 | -1.73 -1.95 1.44 | 0.02 0.01 0.00 | 0.00 0.02 | 1.31 1.30"]}, "curves_in_HSE06": {"columns": "x | Q in u½Å | the cell's energy in eV above its own minimum, of In_Zn–Sn_Zn(+3) | of In_Zn–Sn_Zn(+2). Brackets mark a point that the curve leaves out, as one charge's electrons are changing their state there or before it, and a dash one that wasn't obtained.", "points": ["-2.67 | -3.23 | 2.615 | (2.975)", "-2.00 | -2.42 | 1.413 | (1.773)", "-1.33 | -1.62 | 0.612 | (0.953)", "-0.66 | -0.80 | 0.146 | (0.428)", "0.00 | 0.00 | 0.000 | (0.144)", "0.25 | 0.30 | 0.020 | (0.081)", "0.50 | 0.61 | 0.080 | 0.036", "0.75 | 0.91 | 0.178 | 0.009", "1.00 | 1.21 | 0.312 | 0.000", "1.97 | 2.39 | 1.160 | 0.167", "2.80 | 3.40 | 2.256 | 0.626", "3.63 | 4.40 | (3.624) | 1.407", "4.52 | 5.47 | (5.273) | 2.597"]}, "host_crystal": {"primitive_cell_Å": ["3.2354 0.0000 0.0000", "-1.6177 2.8020 0.0000", "0.0000 0.0000 5.2115"], "supercell_matrix": [[2, 4, -1], [1, -3, -1], [-4, -3, -1]], "nearest_image_Å": 12.4, "means_over_directions_in_r²SCAN": {"optical_permittivity": 4.36, "static_permittivity": 9.08, "mean_longitudinal_optical_phonon_meV": 70}, "masses_of_one_band_and_valley_in_HSE06": {"electron": {"density_of_states": 0.25, "harmonic_mean": 0.25}, "hole": {"density_of_states": 1.7, "harmonic_mean": 0.7}}}, "notes_on_the_results": {"notes_with_values_in_HSE06_unless_they_name_another_method": ["This In_Zn–Sn_Zn(+3) lies 0.08 eV above the lowest that was found at that charge, and so is metastable. The level between the two charges' lowest states is at 1.94 eV from the valence band's edge.", "In the search for starts this pair at +3 and +2 lay above its separated parts at every Fermi level, so there it isn't bound, and would last only while they can't move."]}, "run_times": ["HSE06 relaxation and search for lower electronic states in our DFT code, 4 runs (140 atoms): 20 to 29 s each on one H100.", "HSE06 in our DFT code: both charges' relaxations, the points of both curves, and the searches for lower electronic states (140 atoms): 162 s on one H100.", "HSE06 relaxation of the perfect supercell, and band edges in the primitive cell, in our DFT code (140 atoms): 13 s on one H200.", "HSE06 electron–phonon couplings with the band edges in our DFT code (140 atoms): 106 s on one H100.", "DD-r²SCAN in our DFT code: both charges' relaxations, the points of both curves, and the searches for lower electronic states (140 atoms): 191 s on one H100.", "DD-r²SCAN relaxation of the perfect supercell, and band edges in the primitive cell, in our DFT code (140 atoms): 17 s on one H200.", "HISS in our DFT code: both charges' relaxations, the points of both curves, and the searches for lower electronic states (140 atoms): 211 s on one H100.", "HISS relaxation of the perfect supercell, and band edges in the primitive cell, in our DFT code (140 atoms): 26 s on one H200.", "r²SCAN in our DFT code: both charges' relaxations, the points of both curves, and the searches for lower electronic states (140 atoms): 654 s on 32 vCPUs (AMD EPYC 9755).", "r²SCAN relaxation of the perfect supercell, and band edges in the primitive cell, in our DFT code (140 atoms): 12 s on 32 vCPUs (AMD EPYC)."]}